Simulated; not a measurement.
{"formula": "LaNiRhP2", "space_group": "P4/nmm", "property": "orbital make-up of the electronic states", "method": {"name": "r²SCAN, with Löwdin's projections of the states", "program": "our DFT code", "known_error": "In our tests on 61 crystals, our DFT code and VASP agreed within 0.05 eV on a centre and 1 point on a share nine times in ten, but another choice of orbitals often changes a share by 10 to 60% of itself, and typically moves a centre by 0.1 eV, or by 0.3 for an early metal's d and 0.7 for a metal's p."}, "notes": ["Our DFT code projects the states on free atoms' orbitals, made orthogonal by Löwdin's method, and our own script averages over energy, so counts and shares are approximate.", "A shell's centre is the mean energy of the middle 80% of its filled states, over all its element's atoms, and its marks are the means around their 10% and 90% points. Its count includes its share of the bonds, so a formally empty shell has one too.", "Energies are from the Fermi level, and states are counted down to −12 eV, or −17 for La 5d and P 3p. A shell may have gaps between its marks, so its centre is a mean and needn't be a level. Weight in a distant band can pull a mark far out, and the centre too.", "Densities of states are of both spins, and are converged to about 5%, except beside narrow peaks and in dips. Those at the Fermi level are averaged over about 0.1 eV, so beside a steep edge they take in its tail.", "The rest of the states lies in shells that aren't named, such as most elements' outer s, or in no orbital, as between the atoms. Most metals' empty p shells aren't projected on, so their neighbours' counts and shares take in part of that weight.", "The d shell of La is wide enough to take in part of the neighbours' states, so its weight in the filled states and at the Fermi level can be too high.", "The f shell of La is empty in the free atom, so its count is mixed in from other states, and its weight in the filled states and at the Fermi level depends much on the projection."], "structure": {"origin_choice": 2, "cell": {"a": 4.113, "c": 9.481}, "sites": [["La", "2c", 0.25, 0.25, 0.2617], ["Ni", "2c", 0.25, 0.25, 0.6083], ["Rh", "2a", 0.75, 0.25, 0], ["P", "2b", 0.75, 0.25, 0.5], ["P", "2c", 0.25, 0.25, 0.8585]], "relaxed_in": "r²SCAN", "starting_structure": "a calculated one from the Open Quantum Materials Database"}, "values": {"filled_shells": {"La 5d": {"electrons_per_atom": 2.3, "centre_eV": null, "lower_mark_eV": null, "upper_mark_eV": -0.7}, "La 4f": {"electrons_per_atom": 0.2, "centre_eV": -2.49, "lower_mark_eV": -6.3, "upper_mark_eV": -0.4}, "Ni 3d": {"electrons_per_atom": 8.8, "centre_eV": -2.79, "lower_mark_eV": -4.8, "upper_mark_eV": -1.5}, "Rh 4d": {"electrons_per_atom": 8.3, "centre_eV": -3.37, "lower_mark_eV": -5.7, "upper_mark_eV": -1.4}, "P 3p": {"electrons_per_atom": 3.5, "centre_eV": -4.6, "lower_mark_eV": -6.7, "upper_mark_eV": -1.4}}, "states_at_the_fermi_level_per_eV_per_atom": 0.29, "mean_states_per_eV_per_atom_in_ranges_from_the_fermi_level": {"−1.5 to 0 eV": 0.4, "−0.3 to 0 eV": 0.25, "0 to 0.3 eV": 0.64, "0 to 1.5 eV": 0.45}, "shares_at_the_fermi_level_percent": {"Rh 4d": 44, "P 3p": 20, "La 5d": 15, "Ni 3d": 11, "La 4f": 3, "the rest": 6}, "states_at_the_fermi_level_per_eV_per_atom_of_its_element": {"La 5d": 0.21, "La 4f": 0.045, "Ni 3d": 0.16, "Rh 4d": 0.63, "P 3p": 0.15}}, "ground_state": {"method": "r²SCAN", "program": "our DFT code", "energy_above_hull_meV_per_atom": 5, "magnetic_order": "none"}, "notes_on_the_results": {"notes": ["Part of La 5d lies far down, among the s bands, which pull its lower mark down to −10.2 eV, and can pull its centre too, which comes out at −3.68 eV, so neither is given as a value.", "Within 1.5 eV of the Fermi level the density of states, per eV and atom and averaged over about 0.1 eV, is highest (0.80) at +0.40 eV. It stays above half of that from +0.03 to +0.83 eV. Within 1.5 eV of the Fermi level it is lowest (0.20) at −0.10 eV."]}, "run_times": {"this_property": ["Our DFT code, r²SCAN single point with density of states (10 atoms, 324 k-points, 1,792-point k-mesh for the density of states): 20 s on 16 vCPUs (AMD EPYC)."]}}